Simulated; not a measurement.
{"formula": "Sr2CdWO6", "space_group": "P2_1/c", "property": "surface energy and band edges", "of": {"face": "(1 0 -1)", "termination": "O, with O at 0.50 Å and O at 1.08 Å beneath it as cut"}, "method": {"name": "r²SCAN on a slab", "program": "dft"}, "notes": ["The cut isn't flat, but goes round some atoms.", "The cut breaks 16.8 Sr–O (2.49 to 2.84 Å) and 8.4 Cd–O (2.28 to 2.30 Å) bonds per nm², for the two new faces together.", "The slab is bare and stoichiometric. A learned potential (PET-OMat) chose its cut and starting positions, from which r²SCAN relaxed it.", "The values leave out spin–orbit coupling.", "The remaining notes are on the crystal's structure and ground state.", "In a wide-gap oxide of Ti, V, Nb, Ta, Mo or W, the gap in r²SCAN is typically 0 to 15% below the measured edge of absorption, by our tests.", "With spin–orbit coupling a gap in r²SCAN is usually too narrow, so it needn't be nearer the real one than the gap without."], "caution": "Some of these results are doubtful; see the notes after them.", "values": {"surface_energy_J_per_m2": null, "ionisation_energy_eV": null, "electron_affinity_eV": null}, "structure": {"cell": {"a": 5.734, "b": 5.853, "c": 9.958, "beta": 125.19}, "sites": [["Sr", "4e", 0.2394, 0.0436, 0.7486], ["Cd", "2a", 0, 0, 0], ["W", "2d", 0.5, 0, 0.5], ["O", "4e", 0.1907, 0.187, 0.4609], ["O", "4e", 0.2702, 0.7314, 0.4531], ["O", "4e", 0.3536, 0.0266, 0.2718]], "relaxed_in": "r²SCAN", "starting_structure": "a calculated one from the Materials Project", "slab": {"atoms": 40, "thickness_A": 11.5, "surface_cell": {"a": 5.85, "b": 8.14, "gamma": 90.0}}}, "ground_state": {"method": "r²SCAN", "program": "dft", "energy_above_hull_meV_per_atom": 0, "magnetic_order": "none"}, "notes_on_the_results": {"notes": ["More than 3.5 Å below the face, neighbouring atoms move 0.5 Å against each other as the slab relaxes, so it may no longer be a piece of this crystal. So its figures are unreliable, and none is given as a value."], "on_the_method": {"known_error": "None applies, since it gives no value."}}, "run_times": {"this_property": ["The learned potential PET-OMat, first guess at the structure, which DFT may not use (20 atoms): 7 s on 4 vCPUs (Intel Xeon).", "The learned potential PET-OMat, screening and relaxations of candidate slabs, 3 runs (at most 128 atoms): from 93 s (1 face) to 8.8 min (14 faces) on 16 vCPUs, summing to 14 min.", "r²SCAN relaxation in a fixed cell, 7 runs (cell with vacuum): from 23 s (40 atoms, 6 k-points, 8 steps) to 39 s (60 atoms, 6 k-points, 8 steps) on 16 vCPUs, summing to 3.8 min.", "r²SCAN single point, 9 runs (cell with vacuum): from 18 s (40 atoms, 9 k-points) to 75 s (40 atoms, 16 k-points) on 16 vCPUs, summing to 5.1 min.", "r²SCAN single point, 5 runs: from 18 s (20 atoms, 60 k-points) to 49 s (40 atoms, 9 k-points, cell with vacuum) on 4 vCPUs (Intel Xeon), summing to 2.6 min.", "r²SCAN single point with band energies, 3 runs (60 atoms, cell with vacuum): from 1.7 min (16 k-points, bands at 38 k-points) to 3.0 min (12 k-points, bands at 29 k-points) on 16 vCPUs, summing to 6.7 min.", "r²SCAN single point with band energies, 2 runs (20 atoms, bands at 1 k-point): 13 s (24 k-points) and 14 s (36 k-points) on 4 vCPUs (Intel Xeon).", "HSE06 single point with band energies (20 atoms, 24 k-points, bands at 6 k-points): 19 s on 16 vCPUs (AMD EPYC).", "HSE06 single point, 3 runs (40 atoms, cell with vacuum): from 68 s to 97 s (both of those: 9 k-points) on 16 vCPUs, summing to 3.9 min.", "Together these used 9.3 vCPU-hours.", "These runs were for 4 cuts of its faces together."]}}